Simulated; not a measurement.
{"formula": "CuSc5S4", "space_group": "C2/m", "property": "plasma frequency and Fermi velocity", "method": {"name": "r²SCAN", "program": "The DFT code and BoltzTraP2 26.3.1", "known_error": "In our tests on 28 metals, its plasma frequencies missed the measured ones by 13% in the median and were mostly too high, most of all in the magnets Fe and FeSn, at 1.7 and 2.6 times the measured."}, "notes": ["BoltzTraP2 interpolated the bands from 2378 irreducible k-points. The sums over the Fermi surface are at 300 K, without spin–orbit coupling. The plasma frequency is Drude's, unscreened. All electrons are taken to have one mean free path λ, which isn't calculated. Correlations that make electrons heavier are left out."], "structure": {"cell": {"a": 12.403, "b": 3.642, "c": 9.163, "beta": 120.2}, "sites": [["Cu", "2a", 0, 0, 0], ["Sc", "2c", 0, 0, 0.5], ["Sc", "4i", 0.1961, 0, 0.2944], ["Sc", "4i", 0.4, 0, 0.1016], ["S", "4i", 0.1987, 0, 0.7983], ["S", "4i", 0.3971, 0, 0.5934]], "relaxed_in": "r²SCAN", "starting_structure": "a calculated one from the Alexandria database"}, "values": {"plasma_frequency_eV": 2.54, "rms_fermi_velocity_1e5_m_per_s": 3.25, "resistivity_times_mean_free_path_1e-16_ohm_m2": 26.2, "lowest_plasma_frequency_eV": 2.24, "highest_plasma_frequency_eV": 2.74, "resistivity_times_mean_free_path_along_best_axis_1e-16_ohm_m2": 23.0, "resistivity_times_mean_free_path_along_worst_axis_1e-16_ohm_m2": 32.8}, "ground_state": {"method": "r²SCAN", "program": "dft", "energy_above_hull_meV_per_atom": 37, "magnetic_order": "none"}, "notes_on_the_results": {"notes": ["The plasma frequency is 2.74 eV along b, 2.63 normal to the bc plane and 2.24 along c, with a root mean square of 2.54. On their own k-mesh, these sums have 0.42 states per eV and atom at the Fermi level.", "The resistivity times λ is 23.0 × 10⁻¹⁶ Ω m² along b, 24.7 at 2° from the normal to the bc plane and 32.8 at 2° from c, with a harmonic mean of 26.2."]}, "run_times": {"this_property": ["r²SCAN single point with band energies, 8 runs (10 atoms, 288 k-points): from 12 s (bands at 314 k-points) to 30 s (bands at 1,189 k-points) on 16 vCPUs (AMD EPYC), summing to 2.5 min.", "BoltzTraP2, band interpolation and Boltzmann transport, 4 runs (10 atoms, 4 bands): from 3 s (124 irreducible k-points) to 30 s (2,378 irreducible k-points) on 4 vCPUs (AMD EPYC), summing to 41 s.", "Together these used 43 vCPU-minutes."]}}